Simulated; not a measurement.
{"formula": "Cr3W(PO4)6", "space_group": "P1", "property": "effective masses", "method": {"name": "r²SCAN+U without spin–orbit coupling or phonons, as the bare bands' conductivity masses, averaged over each edge's carriers at 300 K", "program": "The DFT code and BoltzTraP2 26.3.1"}, "notes": ["A carrier's mass is the harmonic mean over directions.", "The distance to the next band is the least at one k-point, among the states within 0.1 eV of the edge.", "A density-of-states mass is that of one band with both spins which would hold as many carriers.", "The moments are held in their order, which a real crystal may have lost at 300 K. Another order, even of nearly the same energy, can halve or double a heavy mass.", "These masses can depend strongly on the U, and with the same U two codes differed by a quarter in one of our tests. Real carriers in such a crystal may hop as small polarons, which are left out.", "Coordinates of k are in the reciprocal axes of the conventional cell.", "The remaining notes are on the crystal's structure and ground state.", "r²SCAN+U can choose the wrong magnetic order, or give one to a crystal that really has none.", "With a U, an order of the d orbitals can distort a crystal far more than it really does."], "caution": "Some of these results are doubtful; see the notes after them.", "structure": {"cell": {"a": 8.269, "b": 8.277, "c": 8.659, "alpha": 61.6, "beta": 61.64, "gamma": 60.09}, "sites": [["Cr", "1a", 0, 0, 0], ["Cr", "1a", 0.2056, 0.2193, 0.3548], ["Cr", "1a", 0.4999, 0.5048, 0.4848], ["W", "1a", 0.7135, 0.7189, 0.8424], ["P", "1a", 0.1119, 0.3837, 0.6667], ["P", "1a", 0.3144, 0.893, 0.179], ["P", "1a", 0.3807, 0.8331, 0.6654], ["P", "1a", 0.6054, 0.3181, 0.1803], ["P", "1a", 0.8281, 0.1168, 0.6691], ["P", "1a", 0.8847, 0.6114, 0.1838], ["O", "1a", 0.0205, 0.0924, 0.5092], ["O", "1a", 0.0418, 0.4052, 0.2091], ["O", "1a", 0.056, 0.2308, 0.8496], ["O", "1a", 0.0775, 0.3806, 0.5115], ["O", "1a", 0.1146, 0.964, 0.1559], ["O", "1a", 0.2333, 0.8511, 0.8501], ["O", "1a", 0.3142, 0.3746, 0.6301], ["O", "1a", 0.3354, 0.0497, 0.2034], ["O", "1a", 0.3375, 0.6965, 0.33], ["O", "1a", 0.367, 0.0261, 0.5093], ["O", "1a", 0.3748, 0.6766, 0.624], ["O", "1a", 0.3953, 0.3423, 0.2209], ["O", "1a", 0.4768, 0.8579, 0.9933], ["O", "1a", 0.5872, 0.7612, 0.687], ["O", "1a", 0.6301, 0.354, 0.3255], ["O", "1a", 0.6528, 0.4851, 0.9947], ["O", "1a", 0.6672, 0.314, 0.6353], ["O", "1a", 0.6934, 0.6276, 0.3406], ["O", "1a", 0.7511, 0.1221, 0.1586], ["O", "1a", 0.7597, 0.9565, 0.6951], ["O", "1a", 0.844, 0.6608, 0.0038], ["O", "1a", 0.857, 0.0598, 0.851], ["O", "1a", 0.9566, 0.586, 0.6981], ["O", "1a", 0.9607, 0.7611, 0.1493]], "relaxed_in": "r²SCAN+U (U = 1 eV on Cr and 3 eV on W)", "starting_structure": "a calculated one from the Materials Project"}, "values": {"electron_mass_mₑ": 19, "electron_masses_by_direction_mₑ": {"at 16° from b": 11, "at 15° from the normal to the bc plane": 20, "at 21° from [01−1]": 47}, "electron_density_of_states_mass_mₑ": 5.5, "effective_density_of_conduction_states_at_300_K_per_cm3": 3.2e+20, "conduction_bottom_at": "zone-boundary point k = (0, 0, 0.5)", "distance_to_the_next_conduction_band_of_its_spin_eV": 0.01, "distance_to_the_conduction_bottom_of_the_other_spin_eV": 1.92, "hole_mass_mₑ": 14, "hole_masses_by_direction_mₑ": {"at 17° from the normal to the ab plane": 7.8, "at 13° from a": 20, "at 23° from [1−1−1]": 24}, "hole_density_of_states_mass_mₑ": 7.5, "effective_density_of_valence_states_at_300_K_per_cm3": 5.1e+20, "valence_top_at": "zone-boundary point k = (0, 0, 0.5)", "distance_to_the_next_valence_band_of_its_spin_eV": 0.01, "distance_to_the_valence_top_of_the_other_spin_eV": 0.48}, "ground_state": {"method": "r²SCAN+U", "program": "dft", "energy_above_hull_meV_per_atom": 28, "magnetic_order": "ferromagnetic"}, "notes_on_the_results": {"notes": ["The gap of these bands, 0.49 eV, is well under HSE06's, 2.06, but HSE06 can overstate the gaps of such compounds, so either may be the nearer.", "The real crystal may be a metal, without these band edges.", "The remaining notes are on the crystal's structure and ground state.", "The crystal's relaxation began in space group R3 with 34 atoms in the primitive cell, and didn't keep that symmetry.", "In our tests on oxides of tetravalent or pentavalent Cr, so narrow a gap in r²SCAN with a U was typically a quarter of HSE06's. So it may be several times too narrow, though the only one that we could set against measurement was too wide."], "on_the_method": {"known_error": "We have no test on magnets or on bands as narrow as its electrons' and holes', whose masses depend strongly on the functional and the U, and whose real carriers often hop as small polarons."}}, "run_times": {"this_property": ["r²SCAN+U single point with band energies, 4 runs (34 atoms, 192 k-points, spin-polarised): from 2.3 min (bands at 63 k-points) to 6.7 min (bands at 320 k-points) on 16 vCPUs (AMD EPYC), summing to 17 min.", "BoltzTraP2, band interpolation and Boltzmann transport (34 atoms, 11 bands, 321 irreducible k-points): 5 s on 4 vCPUs (Intel Xeon).", "Together these used 4.6 vCPU-hours."]}}